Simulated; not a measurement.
{"film": "amorphous In–Ga–Zn oxide (In:Ga:Zn = 10:1:1)", "defect": "an oxygen vacancy", "method": "Plane-wave PAW DFT in VASP 6.6.1, with the potentials In_d, Ga_d_GW, Zn, O and H, at 450 eV, in a periodic amorphous cell of about 72 metal atoms, made self-consistent at the one k-point (¼, ¼, ¼). Each run begins with a rough one in PBEsol, which in a charged cell gives a BRMIX warning, as it starts from neutral atoms. Every run is a single point at a structure that r²SCAN relaxed in our DFT code, in a cell that a learned potential had quenched. A defect's structure is a minimum from a search about one site. It needn't be the lowest there, nor its charge the stable one. The cell has one defect for about 100 O, and a uniform background cancels any charge. Its O are matched to the perfect film's by the least movement, which also names any vacant site, and a distance from the defect is from the nearest of that site and its H. r²SCAN and LAK are meta-GGAs, and HSE06 is a screened hybrid. A shift is a core electron's binding energy, as XPS sees it, less its element's mean in the perfect cell. An initial-state shift has no hole, and is that of the depth of r²SCAN's 1s level, for the metals too. A shift with the hole comes from the cost in total energy of taking an electron from one atom's O 1s, In 3d, Ga 2p or Zn 2p shell and out of the cell, while the valence electrons relax, without spin, and the atoms and the other core electrons are held. That cost less the 1s level's depth is set against its mean over eight O, or two atoms of that metal, drawn at random from the perfect cell, and the difference is added to the initial-state shift. A defect's cell is aligned with the perfect one on the levels of the half of the atoms that lie furthest from the defect. The atoms described are any hydroxyl's O, the nearest metal to any H on metal and, where electrons are trapped, the nearby metal or pair of metals whose spheres gain most s electrons in r²SCAN. Beside an H, those must also match the metals that hold the electrons in our DFT code. If that leaves no O or no metal, the most changed one is added, which is that within 4 Å whose 1s level the defect moves most, up or down. In, Ga and Zn count as bonded to O within 2.65, 2.35 and 2.5 Å, and to H within 2.45, 2.2 and 2.25, and H to O within 1.3.", "film's_making": "The film is modelled by 7 cubic, periodic and stoichiometric cells of 177 atoms, with no surface and no hydrogen of their own. A learned potential cooled each from a melt, at 30 K/ps from 1,900 to 700 K, at no pressure. Most compositions were cooled more slowly, but those like this one then tend to crystallise. 1 more of this film's cells was dropped for beginning to crystallise. r²SCAN relaxed the cells to zero pressure, though a cube keeps a shear stress of about 1 GPa, and aged them: it put a vacancy (neutral, and +2) or a proton at each O, or a hydride beside each metal atom, relaxed, undid that and relaxed again, and kept any form that was over 0.04 eV lower with no O–O or metal–metal bond. A wider search can still find lower ones. A sputtered or ALD film isn't made so, and its structure may differ.", "known_errors": "An initial-state shift can have the wrong sign beside a defect: in our first 450 or so defects, r²SCAN's hole added 0.4 to 1.0 eV at a hydroxyl, and took 0.3 to 1.0 eV from a metal with trapped electrons, 0.2 ± 0.1 from a hydride's metal and 0.1 ± 0.2 from an O beside a vacancy. Beside a charged defect that was alone, with no free carriers, the shifts would be roughly 0.2 eV higher for each positive charge and lower for each negative one, which can be 100% of them, and that isn't added. The few drawn atoms leave the zero of the shifts with a hole unsure by about 0.04 eV, or 8% of a shift of 0.5 eV. In five defects' cells, a cutoff of 600 eV or four k-points moved r²SCAN's shifts by at most 0.01 eV, or 2% of their mean size. Between gases, such shifts were within about 5% of those of PySCF with all electrons, though each metal had only two or three gases. No larger cell was tried, and no second code has repeated a film.", "lab_check": "Against hydroxyls' measured O 1s shifts in eight crystalline hydroxides and oxyhydroxides, r²SCAN's were 14% (0.16 eV) off on average, mostly too small, which passes our bar of 25%. LAK's and HSE06's were 12% off. In amorphous InGaZnO₄, ZnGa₂O₄ and ZnAl₂O₄, seven separations of O 1s from a metal's line, less the same in that metal's own oxide, were 92% (0.23 eV) off in r²SCAN, which misses that bar, though the sources themselves scatter by 0.1 to 0.3 eV. The shifts of metal–metal bonds in GaSe and InSe had the right sign and were 33% too small, but are too few for a test. No shift at a vacancy or a hydride was checked.", "series": "XPS shifts: oxygen vacancies in amorphous In–Ga–Zn oxide (In:Ga:Zn = 10:1:1)", "cell": {"name": "cell 4, site 117", "atoms_with_no_defect": "In60 Ga6 Zn6 O105", "side_Å": 13.36, "film's_density_g/cm³": 6.57}, "charge": "+2", "metals_about_the_vacant_site_in_the_perfect_film": "In3", "atoms_within_4_Å_of_the_defect_or_described_below,_by_their_numbers_in_this_cell,_xyz_in_Å": "the vacant site: 0.00 0.00 0.00; O 89: 1.91 -0.80 -0.80; In 51: 1.25 -1.54 1.09; In 33: 1.17 1.27 -1.77; O 103: 1.98 2.07 -0.07; O 173: -2.15 1.62 -1.08; O 79: -0.11 0.25 -2.93; In 59: -1.87 2.16 0.86; O 98: -0.42 -1.83 2.34; O 93: 0.26 -3.00 -0.48; O 112: -2.46 0.51 1.95; In 44: -2.12 0.04 -2.40; O 150: -2.43 -1.64 -1.34; O 156: -0.20 2.97 1.65; In 10: 1.12 -2.36 -2.28; Ga 61: -1.88 -0.95 2.92; O 154: 2.68 -0.55 2.39; Ga 65: 1.55 3.43 1.10", "atoms": [{"line": "O 1s of atom 103", "is": "the most changed O within 4 Å", "neighbours_(and_how_many_O_each_metal_has)": "Ga at 1.85 Å (4 O), In at 2.04 Å (5 O), In at 2.22 Å (5 O)", "from_the_defect_Å": 2.87, "in_the_perfect_film": "Ga at 1.83 Å (4 O), In at 2.11 Å (5 O), In at 2.14 Å (6 O)", "moved_from_there_Å": 0.17, "initial-state_shift_in_r²SCAN_eV": 0.47, "of_which_the_change_from_the_perfect_film_eV": 0.43, "shift_with_the_hole_eV": {"r²SCAN": 0.64, "LAK": 0.67, "HSE06": 0.67}}, {"line": "In 3d of atom 33", "is": "the most changed metal within 4 Å", "neighbours": "O at 2.01, 2.04, 2.11, 2.37 and 2.40 Å; nearest metal In at 3.06 Å", "from_the_defect_Å": 2.48, "in_the_perfect_film": "O at 2.05, 2.11, 2.14, 2.14 and 2.15 Å; nearest metal In at 3.06 Å", "moved_from_there_Å": 0.7, "initial-state_shift_in_r²SCAN_eV": 0.66, "of_which_the_change_from_the_perfect_film_eV": 0.84, "shift_with_the_hole_eV": {"r²SCAN": 0.6, "LAK": 0.61, "HSE06": 0.65}}], "other_atoms_within_4_Å": {"columns": "the atom (and its neighbours), its distance from the defect in Å, its initial-state shift in r²SCAN, and the change in that from the perfect film, in eV", "rows": ["O 89 (In3Zn) 2.22 0.43 0.38", "In 51 (5 O, was 6 O) 2.26 0.42 0.48", "O 173 (In3) 2.90 0.29 0.04", "O 79 (In3) 2.94 0.41 0.41", "In 59 (4 O) 2.98 0.67 0.57", "O 98 (In2Ga) 3.00 0.13 0.23", "O 93 (In4) 3.05 0.14 0.09", "O 112 (In2Ga) 3.18 0.17 0.02", "In 44 (5 O, was 4 O) 3.20 -0.17 -0.09", "O 150 (In2Zn) 3.22 -0.45 0.05", "O 156 (In2Ga) 3.40 1.02 0.17", "In 10 (5 O) 3.47 0.15 0.08", "Ga 61 (4 O) 3.60 -0.08 0.11", "O 154 (In3) 3.63 0.09 0.08", "Ga 65 (4 O) 3.92 0.40 0.09"]}, "initial-state_shifts_in_r²SCAN_of_the_cell's_104_O": {"mean_change_from_the_perfect_film_of_the_10_within_4_Å_eV": 0.19, "greatest_eV": {"here": 1.02, "at_the_same_sites_in_the_perfect_film": 0.85}, "number_over_+0.8_eV": {"here": 1, "at_the_same_sites_in_the_perfect_film": 1}}, "rough_addition_to_the_shifts_beside_the_defect_if_it_were_alone,_with_no_background_or_free_carriers,_as_a_point_charge_in_the_film's_calculated_static_permittivity_eV": 0.34, "mean_seconds_for_one_hole_on_16_vCPUs,_with_the_last_two_starting_from_r²SCAN's_orbitals": {"the start in PBEsol": 221, "r²SCAN": 416, "LAK": 508, "HSE06": 2221}, "run_times": ["r²SCAN ground state, with core levels and field gradients, in VASP, 2 runs (176 to 177 atoms): 661 to 694 s each on 16 vCPUs (Intel Xeon).", "single points with a core hole in r²SCAN, then LAK, then HSE06, in VASP, 2 runs (176 atoms): 2,562 to 4,175 s each on 16 vCPUs (Intel Xeon).", "LAK ground state, with core levels and field gradients, in VASP (176 atoms): 802 s on 16 vCPUs (AMD EPYC).", "HSE06 ground state, with core levels and field gradients, in VASP (176 atoms): 3,722 s on 16 vCPUs (AMD EPYC)."]}